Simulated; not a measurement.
{"formula": "MoFe2B4", "space_group": "Immm", "property": "vacancy", "of": {"defect": "Fe vacancy", "charge": 0}, "method": {"name": "r²SCAN supercell, relaxed in a fixed cell", "program": "dft", "known_error": "In 25 pure metals the vacancy's energy was 0.3 eV from the measured one on average and up to 1.1 eV off; no alloy or metallic compound was checked, and of magnetic compounds only two oxides, whose O vacancies were 0.3 and 0.9 eV too high."}, "notes": ["It is in an antiferromagnetic supercell of 98 atoms that repeats every 9.1 Å.", "In the compound the chemical potential of Fe is at most its element's, and wherever it is lower, the vacancy costs less by as much.", "The remaining notes are on the crystal's structure and ground state.", "r²SCAN puts the magnetic metals Cr, Fe and Co too low in energy beside many of their compounds, so one that has been made can seem unstable, most of all where that element is among its competing phases.", "r²SCAN can give a metal moments that are too large, or that the real one lacks, and can choose the wrong order."], "caution": "The crystal's structure or ground state is in some doubt; see the notes after the results.", "structure": {"cell": {"a": 2.968, "b": 3.103, "c": 12.72}, "sites": [["Mo", "2a", 0, 0, 0], ["Fe", "4j", 0.5, 0, 0.1842], ["B", "4i", 0, 0, 0.4273], ["B", "4j", 0.5, 0, 0.3504]], "relaxed_in": "r²SCAN", "starting_structure": "a calculated one from the Materials Project"}, "values": {"formation_energy_with_its_atom_put_in_its_element_eV": 1.59, "the_same_with_no_atom_moved_eV": 1.81, "element_as": "ferromagnetic bcc Fe (space group Im-3m)", "change_of_net_moment_muB": 1.7}, "ground_state": {"method": "r²SCAN", "program": "dft", "energy_above_hull_meV_per_atom": 30, "magnetic_order": "antiferromagnetic"}, "notes_on_the_results": {"notes": ["Relaxing moves the nearest atoms: 7 B by between 0.08 Å inwards and 0.05 Å outwards.", "A learned potential (PET-OMat) gave DFT its first guess, and found no other low minimum by pushing the atoms around this vacancy.", "The remaining notes are on the crystal's structure and ground state.", "In its magnetic order, a distortion strains the crystal by up to 0.2%, which is averaged out in the structure that is given."]}, "run_times": {"this_property": ["The learned potential PET-OMat, relaxations of a supercell with a vacancy (97 atoms, 1 defect position): 52 s on 16 vCPUs (Intel Xeon).", "r²SCAN relaxation in a fixed cell, 2 runs (3×3×3 k-mesh, spin-polarised, 4 steps): 4.5 min (97 atoms) and 5.0 min (98 atoms) on 16 vCPUs.", "r²SCAN single point, 4 runs (spin-polarised): from 9 s (14 atoms, 189 k-points) to 24 min (97 atoms, 210 k-points) on 16 vCPUs, summing to 29 min.", "Together these used 10 vCPU-hours.", "Its runs, timed or not, include those on the perfect crystal, but not any shared ones behind its element's energy."]}}